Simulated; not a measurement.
{"formula": "C16H20Br6N6O2Re", "space_group": "P-1", "property": "magnetic ordering temperature, exchange couplings and magnons", "method": {"name": "r²SCAN+rVV10 fit to collinear orders' energies, with a classical Monte Carlo", "program": "The DFT code and UppASD 6.0.2", "known_error": "On insulators in our tests, it came within a quarter of the measured ordering temperature for 8 of 17, and was mostly too high."}, "notes": ["These values belong to the calculated collinear order, which may well not be the real one, and another order would have others.", "The couplings are from the energies of collinear orders, with the relaxed crystal held. 12 runs were made, in cells of up to 102 atoms. The k-meshes have 12 points.", "The model leaves out anisotropy, which can hold a collinear order against a small gain.", "The Curie–Weiss temperature is much rougher than an ordering temperature, and can have the wrong sign where couplings compete.", "A coupling's neighbours are the number of such pairs that an atom of its first site has, on average.", "With the same couplings, quantum spins S would have mean-field and Curie–Weiss temperatures (S + 1)/S times as large as these classical ones.", "The values leave out spin–orbit coupling.", "The remaining notes are on the crystal's structure and ground state.", "Without a U, the gap in r²SCAN+rVV10 of a compound with moments on an open d shell can be several times too narrow.", "With spin–orbit coupling a gap in r²SCAN+rVV10 is usually too narrow, so it needn't be nearer the real one than the gap without.", "The magnetic orders were compared without spin–orbit coupling, which is strong on Re, and can change which is lowest.", "r²SCAN+rVV10 can choose the wrong magnetic order, or give one to a crystal that really has none."], "caution": "Some of these results are doubtful; see the notes after them.", "values": {"curie_temperature_K": null, "mean_field_temperature_K": null, "curie_weiss_temperature_K": 1.1, "model_keeps_the_order": false, "magnon_bandwidth_meV": null, "mean_spins_with_what_they_induce_μB": {"Re": 3.0}, "chief_couplings": [{"pair": "Re–Re", "distance_Å": 8.13, "neighbours": 2, "J_meV": 0.17}, {"pair": "Re–Re", "distance_Å": 8.82, "neighbours": 2, "J_meV": -0.02}, {"pair": "Re–Re", "distance_Å": 9.61, "neighbours": 2, "J_meV": -0.01}]}, "structure": {"cell": {"a": 8.13, "b": 8.818, "c": 9.605, "alpha": 70.44, "beta": 70.93, "gamma": 82.78}, "sites": [["Re", "1a", 0, 0, 0], ["C", "2i", 0.1852, 0.2794, 0.2884], ["C", "2i", 0.2267, 0.6365, 0.4226], ["C", "2i", 0.2368, 0.5005, 0.5441], ["C", "2i", 0.2927, 0.7862, 0.4017], ["C", "2i", 0.3159, 0.5211, 0.6454], ["C", "2i", 0.3711, 0.8062, 0.5016], ["C", "2i", 0.3803, 0.6697, 0.6253], ["C", "2i", 0.4888, 0.2364, 0.2098], ["O", "2i", 0.3311, 0.1782, 0.3155], ["N", "2i", 0.3485, 0.4205, 0.7768], ["N", "2i", 0.4237, 0.4925, 0.8382], ["N", "2i", 0.4431, 0.6426, 0.7478], ["H", "2i", 0.0708, 0.2218, 0.3802], ["H", "2i", 0.1653, 0.6313, 0.3396], ["H", "2i", 0.1732, 0.2885, 0.1757], ["H", "2i", 0.1865, 0.3848, 0.5624], ["H", "2i", 0.1978, 0.3997, 0.2926], ["H", "2i", 0.2792, 0.8887, 0.3049], ["H", "2i", 0.3199, 0.3001, 0.8344], ["H", "2i", 0.4183, 0.9216, 0.4859], ["H", "2i", 0.4159, 0.8626, 0.787], ["H", "2i", 0.4837, 0.2963, 0.0916], ["Br", "2i", 0.0775, 0.7044, 0.0429], ["Br", "2i", 0.1151, 0.0534, 0.7112], ["Br", "2i", 0.297, 0.0508, 0.0006]], "relaxed_in": "r²SCAN+rVV10", "starting_structure": "a measured one from the Crystallography Open Database"}, "ground_state": {"method": "r²SCAN+rVV10", "program": "dft", "energy_above_hull_meV_per_atom": 308, "magnetic_order": "ferromagnetic", "kind_of_order_is_decided_in_this_method": false}, "notes_on_the_results": {"notes": ["They are fitted to E = −Σ J e·e over pairs of unit vectors, so a positive J favours parallel spins. There are 3 couplings, out to 9.6 Å, which take in those of longer bonds. The fit misses the energies by 0.00 meV per spin, where those energies span 0.40 meV per spin. One of the orders lies 0.06 meV per spin below the calculated order.", "All of one atom's couplings add up to: Re +0.29 meV.", "Cooled in UppASD, the model ends in another collinear order, 0.06 meV per spin below this order. That gain is 27.7% of the cooled state's energy. In that state the Re–Re pairs at 8.82 Å that are parallel in this order have a mean cosine of −1.00, and the Re–Re pairs at 9.61 Å that are parallel in this order have a mean cosine of −1.00.", "In a classical Monte Carlo (UppASD) the cooled state orders at 0.68 K, against 1.5 K in mean field. Since that state isn't the collinear order that was calculated, neither of its temperatures is given as a value. The order's stiffness depends on distant couplings, which stand in for all longer ones, so the Monte Carlo's figure is rough.", "The remaining notes are on the crystal's structure and ground state.", "The magnetic order is undecided, since the lowest states are too close to rank with confidence. The spins lie 8.1 Å or more apart and hardly couple, so they would be paramagnetic at all but the lowest temperatures."]}, "run_times": {"this_property": ["r²SCAN+rVV10 single point, 12 runs (102 atoms, 12 k-points, spin-polarised): 14 to 68 s each on 16 vCPUs, summing to 6.8 min.", "UppASD, classical Heisenberg Monte Carlo temperature scan with the model's ground state (1 spin and 3 couplings per cell, supercells of some thousands of spins): 18 s on 16 vCPUs (Intel Xeon).", "Together these used 1.9 vCPU-hours."]}}